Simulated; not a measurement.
{"formula": "BaAu4Sn", "space_group": "Cmcm", "property": "Bader charges", "method": {"name": "r²SCAN, with Bader's analysis of the density", "program": "our DFT code", "known_error": "In our tests on over 100 crystals, our DFT code's and VASP's mean charges of an element differed by 0.01 e in the median, and by about 0.3 e at most, in perchlorates, where our DFT code's match a calculation with all the electrons."}, "notes": ["Sites are numbered by element in the order of the structure's list, and are given only where an element's atoms differ by 0.05 e or more.", "A Bader charge is not an oxidation state: in a salt it's usually smaller, and in an alloy it also counts how the atoms share the space.", "Our own script averages the atoms' charges, and gives any maximum of the density on a bond between two like atoms of a non-metal or metalloid to those atoms.", "Electrons between the atoms, as in an electride, count as an atom's unless the density has a maximum there.", "The values leave out spin–orbit coupling."], "values": {"mean_charges_e": {"Ba": 1.45, "Au": -0.57, "Sn": 0.84}, "charges_of_unlike_sites_e": {"Au1": -0.69, "Au2": -0.65, "Au3": -0.47}, "mean_basin_volumes_Å3": {"Ba": 26.8, "Au": 27.0, "Sn": 18.1}}, "structure": {"cell": {"a": 5.354, "b": 16.01, "c": 7.125}, "sites": [["Ba", "4c", 0, 0.3961, 0.25], ["Au", "4a", 0, 0, 0], ["Au", "4c", 0, 0.6131, 0.25], ["Au", "8f", 0, 0.2281, 0.5574], ["Sn", "4c", 0, 0.1281, 0.25]], "relaxed_in": "r²SCAN", "starting_structure": "a calculated one from the Alexandria database"}, "ground_state": {"method": "r²SCAN", "program": "our DFT code", "energy_above_hull_meV_per_atom": 88, "magnetic_order": "none"}, "run_times": {"this_property": ["Our DFT code, r²SCAN single point with Bader charges (12 atoms, 270 k-points): 1.9 min on 4 vCPUs (Intel Xeon)."]}}